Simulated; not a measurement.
{"formula": "Na2Y2O(BO3)2", "space_group": "P2_1/c", "property": "orbital make-up of the electronic states", "method": {"name": "r²SCAN, with Löwdin's projections of the states", "program": "our DFT code", "known_error": "In our tests on 61 crystals, our DFT code and VASP agreed within 0.05 eV on a centre and 1 point on a share nine times in ten, but another choice of orbitals often changes a share by 10 to 60% of itself, and typically moves a centre by 0.1 eV, or by 0.3 for an early metal's d and 0.7 for a metal's p."}, "notes": ["Our DFT code projects the states on free atoms' orbitals, made orthogonal by Löwdin's method, and our own script averages over energy, so counts and shares are approximate.", "A shell's centre is the mean energy of the middle 80% of its filled states, over all its element's atoms, and its marks are the means around their 10% and 90% points. Its count includes its share of the bonds, so a formally empty shell has one too.", "What a shell has below the lowest energy that is counted, as in the 2s bands of N, O and F, is left out, so its count can be short.", "Energies are from the valence-band top, and states are counted down to −12 eV. A shell may have gaps between its marks, so its centre is a mean and needn't be a level. Weight in a distant band can pull a mark far out, and the centre too.", "The shares of the highest filled and the lowest empty state are means over any states that are degenerate with them. Those within 0.3 eV can differ, since a flatter band nearby can outweigh that state.", "The d shell of Y is wide enough to take in part of the neighbours' states, so its weight in the filled states can be too high.", "The remaining notes are on the crystal's structure and ground state.", "The gap in r²SCAN is typically 20 to 30% too narrow, by our tests."], "caution": "Some of these results are doubtful; see the notes after them.", "structure": {"cell": {"a": 10.571, "b": 6.221, "c": 10.218, "beta": 117.8}, "sites": [["Na", "4e", 0.0237, 0.0581, 0.261], ["Na", "4e", 0.1101, 0.7318, 0.0484], ["Y", "4e", 0.3161, 0.0811, 0.9128], ["Y", "4e", 0.484, 0.5403, 0.1822], ["B", "4e", 0.1837, 0.2477, 0.5805], ["B", "4e", 0.2914, 0.6522, 0.851], ["O", "4e", 0.1019, 0.1648, 0.9438], ["O", "4e", 0.1301, 0.1468, 0.6629], ["O", "4e", 0.1832, 0.7549, 0.3659], ["O", "4e", 0.3325, 0.2373, 0.1338], ["O", "4e", 0.3492, 0.7422, 0.2709], ["O", "4e", 0.3508, 0.0431, 0.4135], ["O", "4e", 0.4737, 0.6243, 0.5969]], "relaxed_in": "r²SCAN", "starting_structure": "a measured one from the Crystallography Open Database"}, "values": {"filled_shells": {"Y 4d": {"electrons_per_atom": 1.1, "centre_eV": -2.59, "lower_mark_eV": -5.3, "upper_mark_eV": -0.7}, "B 2p": {"electrons_per_atom": 1.1, "centre_eV": -4.23, "lower_mark_eV": -5.0, "upper_mark_eV": -2.9}, "O 2p": {"electrons_per_atom": 5.0, "centre_eV": -2.27, "lower_mark_eV": -5.1, "upper_mark_eV": -0.4}}, "shares_within_0.3_eV_of_the_valence_band_top_percent": {"O 2p": 94, "Y 4d": 3, "the rest": 2}, "shares_within_0.3_eV_of_the_conduction_band_bottom_percent": {"Y 4d": 26, "O 2p": 8, "B 2p": 1, "the rest": 66}, "shares_of_the_highest_filled_state_percent": {"O 2p": 96, "Y 4d": 2, "the rest": 2}, "shares_of_the_lowest_empty_state_percent": {"Y 4d": 15, "O 2p": 5, "B 2p": 1, "the rest": 79}}, "ground_state": {"method": "r²SCAN", "program": "our DFT code", "energy_above_hull_meV_per_atom": 0, "magnetic_order": "none"}, "notes_on_the_results": {"notes": ["The rest of the states lies in shells that aren't named, such as most elements' outer s, or in no orbital, as between the atoms. At the conduction-band bottom it is so large that the named shells are a poor description. Most metals' empty p shells aren't projected on, so their neighbours' counts and shares take in part of that weight."]}, "run_times": {"this_property": ["Our DFT code, r²SCAN single point with density of states (52 atoms, 36 k-points, 324-point k-mesh for the density of states): 2.0 min on 16 vCPUs (AMD EPYC)."]}}